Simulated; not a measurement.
{"material": "amorphous Si₉₂Ta₈ oxynitride with 38% N", "family": "silicate, aluminate and oxynitride glasses", "design": {"Al": 0, "Mg": 0, "Sr": 0, "La": 0, "Y": 0, "Sc": 0, "Ta": 8, "Ti": 0, "nitrogen": 38}, "nominal_atomic_percent": {"Si": 33.9, "Ta": 2.95, "O": 39.16, "N": 24.0}, "method": "A learned potential (a NEP fitted to r²SCAN) cooled 16 melts of about 399 atoms from 4226 K at 7 K/ps in LAMMPS. Anions were kept from pairing in the melts, and any percentage of N in the name is of the anions. The densities and neighbours are the potential's, at 300 K, over the 16 that stayed amorphous. The mean coordination counts the anions around a cation, which lie within 2.1 Å of Si and 2.6 Å of Ta, or 0.1 Å more for nitrogen. The neighbours are counted in the same way. The rest are means over small cells, which the potential quenched faster. r²SCAN in the DFT code relaxed the atoms without spin, in a cell whose volume the potential had set, and HSE06 was run on the result. A gap lies between a cell's highest filled and lowest empty levels at Γ, so tail and defect states count. The formation energy is from the elements' crystals and O₂ and N₂ molecules, with no correction. The quench is many orders of magnitude faster than any real melt's, and the glass has no hydrogen or pores, so a deposited film may be denser or lighter. This composition may crystallise, unmix or lose nitrogen when it is really melted.", "check_against_measurements": {"summary": "This method's density was compared with 56 measurements on bulk silicate, aluminate and oxynitride glasses, of which 23 were new after the potential's last refit. It was 4% low on average and 11% low at worst, in the only glass with Ta, and a change between two glasses was off by 3.7% (root mean square). Only one glass had Ti, and every one with nitrogen also had Mg, Sr, Sc, Y or La. The number density is the same quantity over the known mean mass, so it has the same errors. No deposited film was compared, and nor was any gap, formation energy or coordination number.", "properties": {"density": {"bar": "met", "least_change_taken_as_resolved": "8%"}, "number density": {"bar": "met", "least_change_taken_as_resolved": "8%"}}}, "density_g_per_cm3": {"mean": 3.118, "standard_error": 0.016}, "atoms_per_nm3": {"mean": 76.665, "standard_error": 0.385}, "mean_coordination": {"mean": 4.07, "standard_error": 0.005}, "formation_energy_ev_per_atom": {"mean": -2.08, "standard_error": 0.007}, "r2scan_gap_ev": {"mean": 2.343, "standard_error": 0.3}, "hse06_gap_ev": {"mean": 3.314, "standard_error": 0.305}, "each_glass_density_g_per_cm3": [3.082, 3.136, 3.121, 3.052, 3.166, 3.086, 3.046, 3.199, 3.128, 3.074, 3.043, 3.197, 3.189, 3.202, 3.017, 3.157], "neighbours": {"Si": {"O": {"number": 2.149, "distance_angstrom": 1.636}, "N": {"number": 1.85, "distance_angstrom": 1.739}}, "Ta": {"O": {"number": 2.302, "distance_angstrom": 1.974}, "N": {"number": 2.582, "distance_angstrom": 2.032}}}, "small_cells": {"asked": 6, "relaxed": 6, "with_hse06": 6, "whose_relaxation_ended_early": 0, "with_crystalline_order": 0}, "run_times": ["a learned potential's quench at 7 K/ps in LAMMPS, 4 melts to a run, 4 runs (399 to 402 atoms): 3,895 to 3,968 s each on 4 vCPUs (AMD EPYC).", "a learned potential's quench of 6 small cells in LAMMPS (76 atoms): 192 s on 4 vCPUs (AMD EPYC).", "r²SCAN relaxation, 6 runs (76 to 81 atoms): 36 to 64 s each on 16 vCPUs (Intel Xeon).", "r²SCAN single point, 6 runs (76 to 81 atoms): 7 to 17 s each on 16 vCPUs (Intel Xeon).", "HSE06 single point, 6 runs (76 to 81 atoms): 17 to 34 s each on 16 vCPUs (Intel Xeon)."]}